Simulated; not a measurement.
{"formula": "Fr3NpF6", "space_group": "C2/m", "property": "relaxed structure and formation energy", "method": {"name": "r²SCAN+U (U = 1 eV on Np)", "program": "dft", "known_error": "On 18 oxides and halides of Np and Pu in our tests, each left out of the fit of its elements' energies, it missed measured formation enthalpies by 0.04 eV per atom on average, but, partly against estimated enthalpies, it put some halides 0.05 to 0.27 too low."}, "notes": ["DFT took every step of the relaxation. No distortion of lower symmetry was looked for, except any that an order of spins or orbitals brings, so the crystal may be unstable against one.", "The values with spin–orbit coupling rest on a further run, with no atom moved and the spins started along c. All the others leave it out.", "The hull is built from a list of measured and predicted phases of these elements, in the same method. Most of those were relaxed by a learned potential and then loosely by DFT, which in a few left the potential's cell as it was.", "The energies of the metals with a U, and of O₂, F₂ and Cl₂, each have a shift that is fitted to measured formation enthalpies.", "In our tests on halides, partly against estimated enthalpies, the method favoured trivalent Np too much, by up to 0.25 eV per atom, which bears on the energy above the hull.", "A label such as Fr1 counts that element's sites, in the structure's order.", "The formation energy is relative to bcc Fr (a calculated form, as the solid has never been made), Np's fitted energy and F₂'s fitted energy.", "Rough estimates, from structures that learned potentials relaxed, put some other structures of this formula higher, and DFT didn't calculate them.", "Nearly all the compounds of Fr from which the hull is built are copies of like elements' compounds, so a missing competing phase is likelier than usual.", "The moments on neptunium are the spins alone, without the orbital moment, which opposes the spin and is usually as large or larger. The real moments on neptunium, and their order, may be quite different, or they may vanish.", "Francium and neptunium have no stable isotopes, so this crystal is radioactive.", "The formation energy isn't corrected for spin–orbit coupling.", "In our tests on NpO₂ and PuO₂, the gap in r²SCAN+U was 0.9 to 1.4 eV too narrow (against the measured gaps in McCleskey et al., J. Appl. Phys. 113, 013515, 2013).", "With spin–orbit coupling a gap in r²SCAN+U is usually too narrow, so it needn't be nearer the real one than the gap without.", "r²SCAN+U can choose the wrong magnetic order, or give one to a crystal that really has none."], "caution": "Some of these results are doubtful; see the notes after them.", "values": {"formation_energy_eV_per_atom": -3.336, "energy_above_hull_meV_per_atom": 11, "band_gap_eV": 1.09, "gap_is_direct": false, "least_direct_gap_eV": 1.1, "density_g_per_cm3": 6.35, "volume_Å3_per_atom": 26.67, "magnetic_order": "ferromagnetic", "kind_of_order_is_decided_in_this_method": false, "net_moment_μB_per_formula_unit": 4.0, "band_gap_with_spin_orbit_eV": 0.77, "dimensions_of_bonding": 3, "is_polar": false, "nearest_neighbours_Å": {"Np–F": 2.32, "Fr–F": 2.98}, "neighbours": {"Fr1": "6 F (4 at 2.98 and 2 at 3.04 Å) [FrF₆ octahedron, angles 82 to 98°]", "Fr2": "7 F (3 at 3.07, 2 at 3.12 and 2 at 3.68 Å) [2 more F at 4.09 Å]", "Np": "6 F at 2.32 Å [NpF₆ octahedron, angles 87 to 93°]", "F1": "1 Np at 2.32 Å and 4 Fr (1 at 3.04, 1 at 3.07 and 2 at 3.68 Å)", "F2": "1 Np at 2.32 Å and 3 Fr (1 at 2.98, 1 at 3.07 and 1 at 3.12 Å)"}, "lowest_mixture_of_other_formulas": [{"formula": "FrF", "space_group": "Fm-3m", "share_of_atoms": 0.6, "formation_energy_eV_per_atom": -2.771, "structure_is_by_analogy": true}, {"formula": "NpF3", "space_group": "P6_3cm", "share_of_atoms": 0.4, "formation_energy_eV_per_atom": -4.209, "structure_is_by_analogy": true}], "energy_above_that_mixture_meV_per_atom": 11}, "structure": {"cell": {"a": 12.372, "b": 7.103, "c": 7.328, "beta": 124.08}, "sites": [["Fr", "2a", 0, 0, 0], ["Fr", "4i", 0.247, 0, 0.7291], ["Np", "2d", 0, 0.5, 0.5], ["F", "4i", 0.2899, 0, 0.1837], ["F", "8j", 0.0687, 0.2758, 0.3561]], "relaxed_in": "r²SCAN+U (U = 1 eV on Np)", "before_relaxation": {"source": "a guess, made by putting other elements into another crystal's structure, with its cell estimated from like compounds, by learned potentials and a fit to DFT's volumes", "space_group": "C2/m", "cell": {"a": 12.28, "b": 7.133, "c": 7.301, "beta": 123.74}, "sites": [["Fr", "2a", 0, 0, 0], ["Fr", "4i", 0.2461, 0, 0.7285], ["Np", "2d", 0, 0.5, 0.5], ["F", "4i", 0.2884, 0, 0.1727], ["F", "8j", 0.0711, 0.2712, 0.358]]}}, "notes_on_the_results": {"notes": ["The relaxed crystal is itself among the listed phases, one built by analogy with a form of Cs₃NpF₆.", "The magnetic order is undecided, since the lowest states are too close to rank with confidence. The spins lie 7.1 Å or more apart and hardly couple, so they would be paramagnetic at all but the lowest temperatures.", "Occupations of the f shells' natural orbitals, out of 1 for each spin, with U = 1 eV on Np: Np, majority 1.00 × 4, 0.04 × 2, 0.01 and minority 0.04 × 2, 0.03, 0.01 × 3, 0.00. These 5f orbitals are found without spin–orbit coupling, which would mix them, so the real states are combinations of them.", "The electrons with a U may settle in several states, and this is the lowest that a search found in this cell.", "The band gap is indirect, from the zone-boundary point k = (1, 0, 0) to Γ. Both edges of the gap belong to the majority spin. The least direct gap within one spin lies at Γ. Here k is in the reciprocal axes of the conventional cell."]}, "run_times": {"relaxation_and_ground_state": ["r²SCAN+U single point, 7 runs (10 atoms, spin-polarised): from 21 s (3×3×3 k-mesh, light settings) to 2.9 min (48 k-points) on 4 vCPUs (Intel Xeon), summing to 6.7 min.", "r²SCAN+U single point, 8 runs (spin-polarised): from 8 s (20 atoms, 24 k-points, light settings) to 2.0 min (20 atoms, 72 k-points) on 16 vCPUs, summing to 4.3 min.", "r²SCAN+U search for the lowest filling of the orbitals, 2 runs (10 atoms, 2×2×2 k-mesh, spin-polarised, light settings): 18 to 91 s each on 4 vCPUs (Intel Xeon).", "r²SCAN+U relaxation (10 atoms, 48 k-points, spin-polarised, 6 steps): 82 s on 16 vCPUs (Intel Xeon).", "r²SCAN+U single point with band energies, 2 runs (10 atoms, 144 k-points, spin-polarised): 20 s (bands at 88 k-points) and 52 s (bands at 18 k-points) on 16 vCPUs.", "r²SCAN+U single point with band energies (10 atoms, 3×3×3 k-mesh, bands at 11 k-points, spin-polarised): 37 s on 4 vCPUs (Intel Xeon).", "r²SCAN+U+SOC single point with band energies, 2 runs (10 atoms, 3×3×3 k-mesh): 57 s (bands at 11 k-points) and 7.0 min (with a search for the band edges over many further k-points) on 16 vCPUs.", "Together these used 4.6 vCPU-hours."]}}